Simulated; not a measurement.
{"formula": "Y2Cu3Ga", "space_group": "Fmmm", "property": "plasma frequency and Fermi velocity", "method": {"name": "r²SCAN", "program": "The DFT code and BoltzTraP2 26.3.1", "known_error": "In our tests on 28 metals, its plasma frequencies missed the measured ones by 13% in the median and were mostly too high, most of all in the magnets Fe and FeSn, at 1.7 and 2.6 times the measured."}, "notes": ["BoltzTraP2 interpolated the bands from 8557 irreducible k-points. The sums over the Fermi surface are at 300 K, without spin–orbit coupling. The plasma frequency is Drude's, unscreened. All electrons are taken to have one mean free path λ, which isn't calculated. Correlations that make electrons heavier are left out."], "values": {"plasma_frequency_eV": 4.1, "rms_fermi_velocity_1e5_m_per_s": 4.34, "resistivity_times_mean_free_path_1e-16_ohm_m2": 14.0, "lowest_plasma_frequency_eV": 3.67, "highest_plasma_frequency_eV": 4.49, "resistivity_times_mean_free_path_along_best_axis_1e-16_ohm_m2": 12.8, "resistivity_times_mean_free_path_along_worst_axis_1e-16_ohm_m2": 15.0}, "structure": {"cell": {"a": 7.339, "b": 8.421, "c": 14.689}, "sites": [["Y", "8f", 0.25, 0.25, 0.25], ["Y", "8g", 0.2405, 0, 0], ["Cu", "8i", 0, 0, 0.1669], ["Cu", "16m", 0, 0.2489, 0.4171], ["Ga", "8i", 0, 0, 0.3345]], "relaxed_in": "r²SCAN", "starting_structure": "a calculated one from the Alexandria database"}, "ground_state": {"method": "r²SCAN", "program": "dft", "energy_above_hull_meV_per_atom": 39, "magnetic_order": "none"}, "notes_on_the_results": {"notes": ["The plasma frequency is 4.49 eV along c, 4.10 along b and 3.67 along a, with a root mean square of 4.10. On their own k-mesh, these sums have 0.65 states per eV and atom at the Fermi level.", "The resistivity times λ is 12.8 × 10⁻¹⁶ Ω m² along c, 14.5 along a and 15.0 along b, with a harmonic mean of 14.0."]}, "run_times": {"this_property": ["r²SCAN single point with band energies, 22 runs (12 atoms, 192 k-points): from 14 s (bands at 79 k-points) to 48 s (bands at 951 k-points) on 16 vCPUs (AMD EPYC), summing to 12 min.", "BoltzTraP2, band interpolation and Boltzmann transport, 5 runs (12 atoms, 7 bands): from 4 s (79 irreducible k-points) to 40 s (2,735 irreducible k-points) on 4 vCPUs (AMD EPYC), summing to 61 s.", "BoltzTraP2, band interpolation and Boltzmann transport (12 atoms, 7 bands, 8,557 irreducible k-points): 4.1 min on 32 vCPUs (AMD EPYC).", "Together these used 5.6 vCPU-hours."]}}